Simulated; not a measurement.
{"formula": "Ti5Ir6In", "space_group": "Cmmm", "property": "Mössbauer parameters", "of": {"nucleus": "193Ir"}, "method": {"name": "r²SCAN", "program": "dft", "known_error": "These runs use's own PAW data, which differ from the ground state's."}, "notes": ["Spin–orbit coupling is left out, which can move the gradients at and beside Ir and In. In our tests it moved some heavy elements' by next to nothing, and Bi's in Bi₂Se₃ by over half."], "structure": {"cell": {"a": 4.166, "b": 12.471, "c": 7.018}, "sites": [["Ti", "2a", 0, 0, 0], ["Ti", "4i", 0, 0.329, 0], ["Ti", "4j", 0, 0.3384, 0.5], ["Ir", "4l", 0, 0.5, 0.23], ["Ir", "8n", 0, 0.1707, 0.2546], ["In", "2d", 0, 0, 0.5]], "relaxed_in": "r²SCAN", "starting_structure": "a calculated one from the Alexandria database"}, "values": {"sites": {"Ir1": {"isomer_shift_mm_per_s": 0.87, "quadrupole_splitting_mm_per_s": -1.2, "Vzz_1e21_V_per_m2": -7.53, "asymmetry": 0.43, "Vzz_axis": "along b"}, "Ir2": {"isomer_shift_mm_per_s": 0.93, "quadrupole_splitting_mm_per_s": 1.21, "Vzz_1e21_V_per_m2": 7.62, "asymmetry": 0.4, "Vzz_axis": "at 43° to its shortest bond (to Ti)"}}, "mean_isomer_shift_mm_per_s": 0.91}, "ground_state": {"method": "r²SCAN", "program": "dft", "energy_above_hull_meV_per_atom": 37, "magnetic_order": "none"}, "notes_on_the_results": {"notes": ["The parameters are for atoms at rest. Velocities are for the γ ray of 73 keV. The splitting has the sign of eQVzz, for the ground level's tabulated quadrupole moment Q of +751 mb (Stone, IAEA, INDC(NDS)-0833, 2021). A site's number counts its element's sites in the structure's order.", "By Löwdin's projections in the DFT code, Ir1's d orbitals hold 8.04 electrons, and dxy + dx²−y² − (dxz + dyz)/2 − dz² is +0.06, with z along the axis of Vzz; Ir2's d orbitals hold 8.01 electrons, and dxy + dx²−y² − (dxz + dyz)/2 − dz² is −0.10, with z along the axis of Vzz. These counts move charge from anions to cations, so they compare only between sites with like neighbours, and to about 0.03 electron. A positive imbalance makes Vzz more positive, but uneven p orbitals, which aren't counted, often outweigh it.", "The isomer shift is against Ir metal, from the density at the nucleus by a straight line that is fitted to the measured shifts of 7 sites. So few sites make the known error itself unsure, and five of them are complex ions, which we calculated in salts of our own choice."]}, "run_times": {"this_property": ["r²SCAN single point with electric field gradients (12 atoms, 1,050 k-points): 73 s on 4 vCPUs (Intel Xeon).", "r²SCAN single point with electric field gradients on a coarser k-mesh as a check (12 atoms, 480 k-points): 43 s on 4 vCPUs (Intel Xeon).", "r²SCAN single point (12 atoms, 480 k-points): 69 s on 4 vCPUs (Intel Xeon).", "Together these used 12 vCPU-minutes."]}}